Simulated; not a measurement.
{"formula": "Ag3CrBr2F6", "space_group": "P-1", "property": "altermagnetism and spin splitting", "method": {"name": "r²SCAN+U (U = 1 eV on Cr)", "program": "dft", "known_error": "Its classing of a given order agreed with a second analysis for all 137 antiferromagnets in our tests, so it is as sure as the calculated order and structure."}, "notes": ["The remaining notes are on the crystal's structure and ground state.", "r²SCAN+U can choose the wrong magnetic order, or give one to a crystal that really has none.", "With a U, an order of the d orbitals can distort a crystal far more than it really does."], "caution": "The crystal's structure or ground state is in some doubt; see the notes after the results.", "structure": {"cell": {"a": 4.955, "b": 6.268, "c": 7.142, "alpha": 64.63, "beta": 86.85, "gamma": 87.81}, "sites": [["Ag", "1a", 0, 0, 0], ["Ag", "1c", 0, 0.5, 0], ["Ag", "1f", 0.5, 0, 0.5], ["Cr", "1g", 0, 0.5, 0.5], ["Br", "2i", 0.3765, 0.1877, 0.1169], ["F", "2i", 0.2009, 0.2135, 0.6194], ["F", "2i", 0.2007, 0.6369, 0.6261], ["F", "2i", 0.2184, 0.6116, 0.2678]], "relaxed_in": "r²SCAN+U (U = 1 eV on Cr)", "starting_structure": "a calculated one from the Alexandria database"}, "values": {"is_altermagnet": false, "largest_spin_moment_within_a_sphere_μB": 1.76}, "ground_state": {"method": "r²SCAN+U", "program": "dft", "energy_above_hull_meV_per_atom": 24, "magnetic_order": "antiferromagnetic"}, "notes_on_the_results": {"notes": ["In the calculated order, spins are opposed in all of the Cr–Cr pairs at 4.96 Å and in all at 6.27 Å. The real crystal's pattern can be another.", "It isn't an altermagnet, since a translation takes one spin's atoms to the other's, which makes the two spins' bands the same at every k-point. None of the orders that were searched is one.", "The remaining notes are on the crystal's structure and ground state.", "The crystal's relaxation began in space group C2/m with 12 atoms in the primitive cell, and didn't keep that symmetry.", "Against the structure on which the magnetic orders were first compared, the lowest one's relaxation strains the crystal by up to 3.9% and shifts atoms by up to 0.10 Å.", "The crystal comes out as a metal with its U, which suits insulators: a U favours moments, and an order of charges or orbitals that would open a gap can be missed."]}}